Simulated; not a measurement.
{"formula": "CaLa3Au2", "space_group": "Pmc2_1", "property": "surface energy and work function", "of": {"face": "(0 0 1)", "terminations": ["La, with Ca at 0.09 Å beneath it as cut", "La, with 2 Au at 0.75 Å, La at 1.48 Å and Ca at 2.57 Å beneath it as cut"]}, "method": {"name": "r²SCAN on a slab", "program": "dft", "known_error": "In our r²SCAN tests, work functions were 0.2 eV too low on average and up to 0.7 (37 faces of 16 crystals), and five elements' mean surface energies within 21% of measurement; compounds' are untested."}, "notes": ["The surface stress is rough: in our test on one face of a metal, it went from 0.8 to 1.9 N/m with the mesh and the thickness.", "The cut breaks 10.4 La–Au (3.04 to 3.92 Å), 8.3 La–La (3.72 to 3.81 Å), 6.2 Ca–La (3.63 to 3.65 Å) and 4.1 Ca–Au (3.30 Å) bonds per nm², for the two new faces together.", "The slab's two sides differ, so its energy and stress are their means, and any pair of numbers is in the order of the terminations.", "The slab is bare and stoichiometric. A learned potential (PET-OMat) chose its cut and starting positions, from which r²SCAN relaxed it, with its middle held. A reconstruction may have been missed, and no other thickness was tried.", "The values leave out spin–orbit coupling."], "values": {"mean_surface_energy_J_per_m2": 0.86, "work_function_eV": [2.65, 2.49], "mean_tensile_surface_stress_averaged_over_directions_N_per_m": 1.1, "outer_atoms_move_out_from_slab_middle_A": [{"La": -0.18}, {"La": -0.07}]}, "structure": {"cell": {"a": 5.152, "b": 9.356, "c": 7.543}, "sites": [["Ca", "2a", 0, 0.075, 0], ["La", "2a", 0, 0.3388, 0.3565], ["La", "2b", 0.5, 0.1656, 0.66], ["La", "2b", 0.5, 0.4145, 0.0126], ["Au", "2a", 0, 0.3422, 0.7626], ["Au", "2b", 0.5, 0.1508, 0.2571]], "relaxed_in": "r²SCAN", "starting_structure": "a calculated one from the Alexandria database", "slab": {"atoms": 24, "thickness_A": 15.1, "surface_cell": {"a": 5.15, "b": 9.36, "gamma": 90.0}}}, "ground_state": {"method": "r²SCAN", "program": "dft", "energy_above_hull_meV_per_atom": 12, "magnetic_order": "none"}, "notes_on_the_results": {"notes": ["Another cut of this face gives 0.85 J/m², as the mean of its two sides."]}, "run_times": {"this_property": ["The learned potential PET-OMat, first guess at the structure, which DFT may not use (12 atoms): 9 s on 4 vCPUs (AMD EPYC).", "The learned potential PET-OMat, screening and relaxations of candidate slabs, 3 runs (at most 112 atoms): from 51 s (1 face) to 4.6 min (13 faces) on 16 vCPUs (AMD EPYC), summing to 6.6 min.", "r²SCAN relaxation in a fixed cell, 5 runs (24 atoms, cell with vacuum): from 42 s (21 k-points, 6 steps) to 2.9 min (21 k-points, 5 steps) on 16 vCPUs, summing to 7.6 min.", "r²SCAN single point, 8 runs: from 37 s (12 atoms, 660 k-points) to 97 s (24 atoms, 55 k-points, cell with vacuum) on 16 vCPUs, summing to 8.2 min.", "Together these used 6.0 vCPU-hours.", "These runs were for 5 cuts of its faces together."]}}